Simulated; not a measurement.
{"formula": "SrMnS2", "space_group": "Cmcm", "property": "altermagnetism and spin splitting", "method": {"name": "r²SCAN", "program": "dft", "known_error": "Its classing of a given order agreed with a second analysis for all 137 antiferromagnets in our tests, so it is as sure as the calculated order and structure."}, "notes": ["The remaining notes are on the crystal's structure and ground state.", "r²SCAN can choose the wrong magnetic order, or give one to a crystal that really has none."], "caution": "The crystal's structure or ground state is in some doubt; see the notes after the results.", "values": {"is_altermagnet": false, "largest_spin_moment_within_a_sphere_μB": 4.01}, "structure": {"cell": {"a": 3.976, "b": 13.455, "c": 6.965}, "sites": [["Sr", "4c", 0, 0.3839, 0.25], ["Mn", "4c", 0, 0.1199, 0.25], ["S", "4a", 0, 0, 0], ["S", "4c", 0, 0.7155, 0.25]], "relaxed_in": "r²SCAN", "starting_structure": "a calculated one from the Alexandria database"}, "ground_state": {"method": "r²SCAN", "program": "dft", "energy_above_hull_meV_per_atom": 32, "magnetic_order": "antiferromagnetic"}, "notes_on_the_results": {"notes": ["In the calculated order, spins are opposed in all of the Mn–Mn pairs at 3.98 Å and in all at 4.75 Å. The real crystal's pattern can be another.", "It isn't an altermagnet, since a translation takes one spin's atoms to the other's, which makes the two spins' bands the same at every k-point. None of the orders that were searched is one.", "The remaining notes are on the crystal's structure and ground state.", "Without a U, the gap in r²SCAN of a compound with moments on an open d shell can be several times too narrow."]}}